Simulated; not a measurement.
{"formula": "Sr2Ag3Au", "space_group": "Cm", "property": "surface energy and work function", "of": {"face": "(0 1 0)", "termination": "Sr2Ag3Au, with Sr2Ag3Au at 2.39 Å beneath it as cut"}, "method": {"name": "r²SCAN on a slab", "program": "dft", "known_error": "In our r²SCAN tests, work functions were 0.2 eV too low on average and up to 0.7 (37 faces of 16 crystals), and five elements' mean surface energies within 21% of measurement; compounds' are untested."}, "notes": ["The surface stress is rough: in our test on one face of a metal, it went from 0.8 to 1.9 N/m with the mesh and the thickness.", "The cut breaks 19.0 Sr–Ag (3.30 to 3.50 Å), 6.3 Sr–Au (3.32 to 3.41 Å), 3.2 Ag–Ag (2.78 Å) and 3.2 Ag–Au (2.81 Å) bonds per nm², for the two new faces together.", "The slab is bare and stoichiometric. A learned potential (PET-OMat) chose its cut and starting positions, from which r²SCAN relaxed it. A reconstruction may have been missed, and no other thickness was tried.", "The values leave out spin–orbit coupling."], "values": {"surface_energy_J_per_m2": 0.8, "work_function_eV": 3.21, "tensile_surface_stress_averaged_over_directions_N_per_m": 0.5, "outer_atoms_move_out_from_slab_middle_A": {"Sr": -0.18, "Ag": 0.02, "Au": -0.12}}, "structure": {"cell": {"a": 11.188, "b": 4.787, "c": 7.644, "beta": 132.35}, "sites": [["Sr", "2a", 0, 0, 0], ["Sr", "2a", 0.0864, 0, 0.5898], ["Ag", "2a", 0.3768, 0, 0.5755], ["Ag", "2a", 0.3813, 0, 0.1884], ["Ag", "2a", 0.7052, 0, 0.3989], ["Au", "2a", 0.7047, 0, 0.9979]], "relaxed_in": "r²SCAN", "starting_structure": "a calculated one from the Alexandria database", "slab": {"atoms": 30, "thickness_A": 12.0, "surface_cell": {"a": 7.64, "b": 8.27, "gamma": 89.3}}}, "ground_state": {"method": "r²SCAN", "program": "dft", "energy_above_hull_meV_per_atom": 1, "magnetic_order": "none"}, "run_times": {"this_property": ["The learned potential PET-OMat, first guess at the structure, which DFT may not use (6 atoms): 8 s on 4 vCPUs (AMD EPYC).", "The learned potential PET-OMat, screening and relaxations of candidate slabs, 3 runs (at most 112 atoms): from 25 s (1 face) to 3.0 min (15 faces) on 16 vCPUs (AMD EPYC), summing to 4.0 min.", "r²SCAN relaxation in a fixed cell, 5 runs (cell with vacuum): from 23 s to 67 s (both of those: 18 atoms, 64 k-points, 4 steps) on 16 vCPUs, summing to 3.1 min.", "r²SCAN single point, 8 runs: from 28 s to 76 s (both of those: 18 atoms, 144 k-points, cell with vacuum) on 16 vCPUs, summing to 5.8 min.", "Together these used 3.5 vCPU-hours.", "These runs were for 5 cuts of its faces together."]}}